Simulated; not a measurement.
{"formula": "Cs2K3TlCl6", "space_group": "C2/m", "property": "refractive index and optical absorption", "method": {"name": "r²SCAN+rVV10 by independent particles, moved to HSE06's gap, without excitons, local fields, phonons or spin–orbit coupling", "program": "dft", "known_error": "In our tests on 54 crystals with direct gaps over 1.2 eV, it missed the refractive index measured below the gap by 3% on average, while Abbe numbers were about a quarter too high, and absorption near the edge was often only half the measured."}, "notes": ["If p, d or f levels of Tl form a band edge, spin–orbit coupling mixes them, which can shrink the spread between polarisations.", "The onsets share the error of HSE06's gap. In our tests on ten halides of Tl or Pb, HSE06 without spin–orbit coupling missed the measured gap by 0.3 eV on average, either way.", "In our tests on five halides of Tl or Pb, HSE06's gap with the coupling was 0.4 to 1.0 eV narrower than the measured one.", "Coordinates of k are in the reciprocal axes of the conventional cell.", "The remaining notes are on the crystal's structure and ground state.", "Without spin–orbit coupling, the gap in r²SCAN+rVV10 of a halide of Tl or Pb is typically about 10% too narrow.", "With spin–orbit coupling a gap in r²SCAN+rVV10 is usually too narrow, so it needn't be nearer the real one than the gap without."], "caution": "Some of these results are doubtful; see the notes after them.", "values": {"refractive_index_at_long_wavelengths": 1.65, "electronic_permittivity": 2.73, "refractive_index_at_589_nm": 1.68, "refractive_index_at_589_nm_by_polarisation": {"at 47° from c": 1.67, "along b": 1.68, "at 32° from a": 1.68}, "birefringence_at_long_wavelengths": 0.01, "birefringence_at_589_nm": 0.011, "abbe_number": 35, "onset_of_direct_absorption_at_1_per_μm_eV": 5.29, "onset_above_band_gap_eV": 0.07, "onset_of_direct_absorption_at_10_per_μm_eV": 5.5, "direct_absorption_at_589_nm_per_μm": 0, "efficiency_of_an_ideal_solar_cell_0.5_μm_thick_by_direct_absorption_percent": 0.0}, "structure": {"cell": {"a": 20.099, "b": 4.54, "c": 9.263, "beta": 104.74}, "sites": [["Cs", "4i", 0.3343, 0, 0.1686], ["K", "2a", 0, 0, 0], ["K", "4i", 0.3333, 0, 0.6636], ["Tl", "2c", 0, 0, 0.5], ["Cl", "4i", 0.1593, 0, 0.1019], ["Cl", "4i", 0.1676, 0, 0.5635], ["Cl", "4i", 0.4931, 0, 0.7496]], "relaxed_in": "r²SCAN+rVV10", "starting_structure": "a calculated one from the Alexandria database"}, "ground_state": {"method": "r²SCAN+rVV10", "program": "dft", "energy_above_hull_meV_per_atom": 32, "magnetic_order": "none"}, "notes_on_the_results": {"notes": ["Every transition is moved up by 0.66 eV, which makes the least direct gap 5.29 eV, as in HSE06. The band gap in HSE06 is 5.22 eV, and without phonons nothing is absorbed between the two.", "The transition across r²SCAN+rVV10's least direct gap, at the zone-boundary point k = (0, 0, 0.5), is allowed: its Kane energy 2|p|²/m is 1.29 eV, as a mean over polarisations.", "Some polarisation reaches 1 per μm at 5.29 eV, and at 5.47 eV all of them do, a spread of 0.18 eV. The first polarisation lies perpendicular to the ab plane and the last at 19° from a, 72° apart.", "Up to 12 eV, the mean ε₂, smoothed by 0.1 eV, has peaks of 2.9 at 6.7 eV, 2.9 at 9.5 eV and 3.1 at 10.7 eV.", "Spin–orbit coupling, which is left out, narrows the least direct gap by 0.32 eV, and may move the onsets by as much."]}, "run_times": {"this_property": ["HSE06 single point with band energies (12 atoms, 15 k-points, bands at 7 k-points): 21 s on 16 vCPUs (Intel Xeon).", "r²SCAN+rVV10 single point with independent-particle optics (12 atoms, 36 k-points, 121 bands, k·p interpolation between the k-points): 69 s on 4 vCPUs (Intel Xeon).", "r²SCAN+rVV10 single point with independent-particle optics (12 atoms, 36 k-points, 1 k-point for the optics, 38 empty bands): 49 s on 4 vCPUs (Intel Xeon).", "Together these used 13 vCPU-minutes."]}}